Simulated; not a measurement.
{"formula": "Cu2ZnGeSe2S2", "space_group": "Fmm2", "property": "spontaneous polarisation and its reversal", "method": {"name": "r²SCAN, with a search for a non-polar structure from which the Berry phase could be followed, at 0 K", "program": "The DFT code, with our own scripts for that search", "known_error": "The error of these figures isn't known, since our tests against measurement counted no such run."}, "notes": ["Of five far references that were found, DFT was given only the one that a learned potential, PET-OMat, chose after relaxing each itself. No value here is the potential's.", "References were sought only in the crystal's primitive cell. An antipolar order that needs a larger cell wasn't tried, and could lie far lower, even below the crystal.", "The search can miss a real ferroelectric, as in our tests it did NaNO₂, which reverses by turning its groups.", "The remaining notes are on the crystal's structure and ground state.", "r²SCAN puts Cu's and Ag's filled d levels too high, so such a compound's gap is typically 0.6 to 1.1 eV too narrow, and can close."], "caution": "Some of these results are doubtful; see the notes after them.", "values": {"spontaneous_polarisation_μC_per_cm2": null, "switching_barrier_upper_bound_meV_per_atom": null, "polar_well_depth_upper_bound_meV_per_atom": null, "ideal_switching_field_upper_bound_MV_per_cm": null}, "structure": {"cell": {"a": 7.619, "b": 7.723, "c": 10.919}, "sites": [["Cu", "8b", 0.25, 0.25, 0], ["Zn", "4a", 0, 0, 0.2289], ["Ge", "4a", 0, 0, 0.7338], ["Se", "8c", 0, 0.2466, 0.8647], ["S", "8d", 0.2404, 0, 0.6087]], "relaxed_in": "r²SCAN", "starting_structure": "a calculated one from the Materials Project"}, "ground_state": {"method": "r²SCAN", "program": "dft", "energy_above_hull_meV_per_atom": 16, "magnetic_order": "none"}, "notes_on_the_results": {"notes": ["This run failed a check, so its figures are only in these notes, as calculated, and aren't given as values. The non-polar structure that was found is so distant that, without a firm path to it, it says little of the polar well.", "No polarisation or barrier is given. The reference is a non-polar structure halfway to the reversed crystal, but it has no gap, or one under 0.15 eV, in r²SCAN (whose gaps are usually too narrow). Each atom is taken straight to a nearby place of its kind in the reversed copy, so routes on which a group turns far, and most on which layers slide, aren't tried.", "Relaxed with its symmetry held, the reference has space group C2/m, and came out 431 meV per atom above the crystal.", "With its own axes and origin, it has a = 7.388 Å, b = 8.782 Å, c = 5.228 Å and beta = 116.19°, with Cu at 4e (0.25, 0.25, 0), Zn at 2c (0, 0, 0.5), Ge at 2d (0, 0.5, 0.5), Se at 4f (0.25, 0.25, 0.5) and S at 4i (0.2293, 0, 0.9716).", "The reference lies so high that it says little of how firmly the crystal is polar, and no depth is given for the polar well.", "The search found only far references, which take a large shear, or a shift of over 1.2 Å for some atom or 0.56 Å as a root mean square. A real crystal may well not switch by so long a route.", "The remaining notes are on the crystal's structure and ground state.", "Another structure of this formula, one from the Materials Project in space group Pmn2_1, lies 9 meV per atom below the crystal."]}, "run_times": {"this_property": ["The learned potential PET-OMat, screening of polarisation-switching paths (8 atoms, 5 paths): 18 s on 4 vCPUs (AMD EPYC).", "r²SCAN relaxation, 3 runs (8 atoms): from 11 s (252 k-points, 6 steps) to 25 s (128 k-points, 13 steps) on 16 vCPUs (AMD EPYC), summing to 57 s.", "r²SCAN single point (8 atoms, 600 k-points): 13 s on 16 vCPUs (AMD EPYC).", "Together these used 20 vCPU-minutes."]}}